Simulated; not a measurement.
{"formula": "Sr3Ga4O9", "space_group": "P-1", "property": "band gap", "method": {"name": "HSE06, without phonons or spin–orbit coupling, but for the values that name the coupling", "program": "dft"}, "notes": ["HSE06's band edges were sought on its k-mesh, at points where the ground state's bands lie at or near their edges, and where its own levels pointed to a narrower gap. So a place that symmetry doesn't fix is usually taken from those bands, and is only rough.", "Coordinates of k are in the reciprocal axes of the conventional cell."], "values": {"band_gap_eV": 4.64, "gap_type": "indirect", "valence_top_at": "near k = (0.44, 0.6, 0.19)", "conduction_bottom_at": "Γ", "least_direct_gap_eV": 4.69, "least_direct_gap_at": "Γ", "band_gap_with_spin_orbit_eV": 4.64}, "structure": {"cell": {"a": 6.753, "b": 8.036, "c": 9.719, "alpha": 85.11, "beta": 72.59, "gamma": 74.34}, "sites": [["Sr", "2i", 0.0589, 0.0523, 0.1887], ["Sr", "2i", 0.1852, 0.5687, 0.1771], ["Sr", "2i", 0.3129, 0.2151, 0.4609], ["Ga", "2i", 0.2511, 0.7498, 0.4433], ["Ga", "2i", 0.3356, 0.5515, 0.7335], ["Ga", "2i", 0.3907, 0.1707, 0.8005], ["Ga", "2i", 0.4388, 0.8052, 0.9189], ["O", "2i", 0.0197, 0.8169, 0.3759], ["O", "2i", 0.2063, 0.3733, 0.7627], ["O", "2i", 0.2168, 0.7409, 0.6383], ["O", "2i", 0.2425, 0.0155, 0.8984], ["O", "2i", 0.2921, 0.2426, 0.2028], ["O", "2i", 0.3012, 0.6359, 0.9123], ["O", "2i", 0.377, 0.5223, 0.3711], ["O", "2i", 0.4106, 0.8009, 0.1142], ["O", "2i", 0.4366, 0.8975, 0.3849]], "relaxed_in": "r²SCAN", "starting_structure": "a calculated one from the Materials Project"}, "ground_state": {"method": "r²SCAN", "program": "dft", "energy_above_hull_meV_per_atom": 0, "band_gap_eV": 3.55, "magnetic_order": "none"}, "notes_on_the_results": {"notes": ["Spin–orbit coupling doesn't change the gap in r²SCAN on this structure, and so is taken not to change HSE06's."], "on_the_method": {"known_error": "In our tests on crystals other than halides to which it gave 4 to 6 eV, HSE06 missed 14 measured band gaps by 0.4 eV on average, nearly always too narrow, and 28 edges of absorption by as much, either way."}}, "run_times": {"this_property": ["HSE06 single point with band energies (32 atoms, 12 k-points, bands at 1 k-point): 2.6 min on 16 vCPUs (AMD EPYC).", "r²SCAN+SOC single point with band energies (32 atoms, 24 k-points, with a search for the band edges): 75 min on 16 vCPUs (AMD EPYC).", "Together these used 21 vCPU-hours.", "Of these, the runs added for a study of the band edges with spin–orbit coupling used 20 vCPU-hours."]}}